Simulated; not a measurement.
{"formula": "K2CrU2Se6", "space_group": "C2/m", "property": "a calculation that gave no result", "of": {"calculation": "an absorption spectrum", "settings": {"gap": "HSE06", "wavelength": 589, "thickness": 500}}, "method": {"name": "an absorption spectrum, for the crystal as relaxed in r²SCAN+rVV10", "program": "dft"}, "notes": ["The remaining notes are on the crystal's structure and ground state.", "A partly filled 5f shell has several states in r²SCAN, and a calculation can end in one that is up to 0.1 eV per atom above the lowest, with another gap and another ranking of the magnetic orders.", "The ground state's moments on uranium are the spins alone, without the orbital moments that spin–orbit coupling brings. The real moments on uranium, and their order, may be quite different, or they may vanish.", "The ground state's two gaps alone don't show whether spin–orbit coupling has inverted the bands.", "r²SCAN+rVV10 can choose the wrong magnetic order, or give one to a crystal that really has none."], "caution": "The crystal's structure or ground state is in some doubt; see the notes after the results.", "structure": {"cell": {"a": 7.112, "b": 12.001, "c": 8.052, "beta": 107.58}, "sites": [["K", "4g", 0, 0.1726, 0], ["Cr", "2c", 0, 0, 0.5], ["U", "4h", 0, 0.3328, 0.5], ["Se", "4i", 0.2383, 0, 0.3039], ["Se", "8j", 0.2237, 0.1541, 0.7]], "relaxed_in": "r²SCAN+rVV10", "starting_structure": "a calculated one from the Alexandria database"}, "ground_state": {"method": "r²SCAN+rVV10", "program": "dft", "energy_above_hull_meV_per_atom": 59, "magnetic_order": "ferromagnetic", "kind_of_order_is_decided_in_this_method": false}, "notes_on_the_results": {"notes": ["The electrons settled in another state when the spectrum was calculated.", "The remaining notes are on the crystal's structure and ground state.", "The magnetic order is undecided, since the lowest states are too close to rank with confidence.", "Calculated moments can open a gap as narrow as this crystal's in one that is really a metal, as r²SCAN's do in TaSe₂, though a real gap may also be wider."]}, "run_times": {"this_calculation": ["r²SCAN+rVV10 single point with independent-particle optics, with its SCF unconverged, 3 runs (11 atoms, 288 k-points, spin-polarised): from 6.9 min (87 empty bands) to 16 min (1 k-point for the optics, 44 empty bands) on 16 vCPUs (Intel Xeon), summing to 32 min.", "r²SCAN+rVV10 single point with independent-particle optics, 2 runs (11 atoms, 288 k-points, spin-polarised): 11 min (1 k-point for the optics, 44 empty bands) and 21 min (87 empty bands, k·p interpolation between the k-points) on 32 vCPUs (Intel Xeon).", "Together these used 26 vCPU-hours."]}}